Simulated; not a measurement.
{"formula": "AgTeO3", "space_group": "P2_1/m", "property": "electric field gradients and quadrupole couplings", "method": {"name": "r²SCAN", "program": "dft", "known_error": "In our tests on 74 crystals, 83 quadrupole couplings of various elements lay typically 10% from the measured ones, and within 25% four times in five, though small ones can be far off."}, "notes": ["The gradients are for atoms at rest. Vzz is the tensor's principal value of largest size. A coupling is the size of eQVzz/h, for the isotope's tabulated quadrupole moment Q (Stone, IAEA, INDC(NDS)-0833, 2021). A site's number counts its element's sites in the structure's order.", "Spin–orbit coupling is left out, which can move the gradients at and beside Te. In our tests it moved some heavy elements' by next to nothing, and Bi's in Bi₂Se₃ by over half.", "The remaining notes are on the crystal's structure and ground state.", "r²SCAN puts Cu's and Ag's filled d levels too high, so such a compound's gap is typically 0.8 to 1.5 eV too narrow, and can close."], "caution": "Some of these results are doubtful; see the notes after them.", "values": {"sites": {"Ag1": {"Vzz_1e21_V_per_m2": 11.7, "asymmetry": 0.69}, "Ag2": {"Vzz_1e21_V_per_m2": 9.84, "asymmetry": 0.96}, "Te1": {"Vzz_1e21_V_per_m2": -14.7, "asymmetry": 0.96}, "Te2": {"Vzz_1e21_V_per_m2": -55.5, "asymmetry": 0.2}, "O1": {"Vzz_1e21_V_per_m2": 11.8, "asymmetry": 0.37, "Vzz_axis": "towards a neighbouring Te", "isotope": "17O", "quadrupole_coupling_size_MHz": 7.3, "highest_NQR_line_MHz": 2.14}, "O2": {"Vzz_1e21_V_per_m2": 14.3, "asymmetry": 0.45, "Vzz_axis": "along b", "isotope": "17O", "quadrupole_coupling_size_MHz": 8.87, "highest_NQR_line_MHz": 2.57}, "O3": {"Vzz_1e21_V_per_m2": 11.9, "asymmetry": 0.36, "Vzz_axis": "towards a neighbouring Te", "isotope": "17O", "quadrupole_coupling_size_MHz": 7.37, "highest_NQR_line_MHz": 2.16}, "O4": {"Vzz_1e21_V_per_m2": 11.0, "asymmetry": 0.93, "Vzz_axis": "at 21° to its shortest bond (to Te)", "isotope": "17O", "quadrupole_coupling_size_MHz": 6.83, "highest_NQR_line_MHz": 1.83}}}, "structure": {"cell": {"a": 5.484, "b": 7.414, "c": 6.94, "beta": 101.42}, "sites": [["Ag", "2a", 0, 0, 0], ["Ag", "2e", 0.4301, 0.25, 0.1775], ["Te", "2c", 0, 0, 0.5], ["Te", "2e", 0.5171, 0.25, 0.6816], ["O", "2e", 0.6614, 0.25, 0.9448], ["O", "2e", 0.9021, 0.25, 0.4367], ["O", "4f", 0.2271, 0.0108, 0.3253], ["O", "4f", 0.2626, 0.0639, 0.7224]], "relaxed_in": "r²SCAN", "starting_structure": "a calculated one from the Materials Project"}, "ground_state": {"method": "r²SCAN", "program": "dft", "energy_above_hull_meV_per_atom": 0, "magnetic_order": "none"}, "notes_on_the_results": {"notes": ["By Löwdin's projections, O1's p orbital along the axis of Vzz holds 1.45 electrons, and the two across it 1.79 each on average; O2's p orbital along the axis of Vzz holds 1.45 electrons, and the two across it 1.83 each on average; O3's p orbital along the axis of Vzz holds 1.48 electrons, and the two across it 1.79 each on average. These counts move charge from anions to cations, so they compare only between sites with like neighbours, and to about 0.03 electron. In our tests such counts followed large changes of a gradient, but not always those of about 10%.", "Where the asymmetry is near 1, Vzz's sign and axis say little."]}, "run_times": {"this_property": ["r²SCAN single point with electric field gradients (20 atoms, 144 k-points): 10 s on 16 vCPUs (AMD EPYC).", "r²SCAN single point (20 atoms, 144 k-points): 18 s on 16 vCPUs (AMD EPYC).", "Together these used 7.5 vCPU-minutes."]}}